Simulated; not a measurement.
{"formula": "Ti4MoCo5", "space_group": "P4/mmm", "property": "magnetocrystalline anisotropy and orbital moments", "method": {"name": "r²SCAN with spin–orbit coupling, in the projected form, by second variation, summed by tetrahedra", "program": "dft", "known_error": "On 20 ferromagnetic metals in our tests, given their measured structures and orders, it had the measured easy direction for 16 and the anisotropy constant within a factor of two for 10, but another order can reverse its sign. r²SCAN has no unique form for spins that can tilt. On 60 random magnets with small cells, in the DFT code but with smearing, older PAW data and coarser k-meshes, the spin–orbit part in its multicollinear form, which we trust less, differed from the projected form's by a median of 21%, and had the other sign for 6. In the projected form, second variation came within 10% of self-consistent runs for 56 of the 58 of those that had both."}, "notes": ["The anisotropy field is 2K/M, the magnetic hardness is √(K/μ₀M²), and the bound on the energy product is for a coercivity as large as that field.", "The anisotropy is for 0 K, and includes the dipolar energy. We haven't tested the orbital moments against measurements.", "An element's sites are numbered as they come in the structure.", "The remaining notes are on the crystal's structure and ground state.", "r²SCAN puts the magnetic metals Cr, Fe and Co too low in energy beside many of their compounds, so one that has been made can seem unstable, most of all where that element is among its competing phases.", "r²SCAN can give a metal moments that are too large, or that the real one lacks, and can choose the wrong order."], "structure": {"cell": {"a": 2.996, "c": 14.894}, "sites": [["Ti", "2g", 0, 0, 0.2001], ["Ti", "2g", 0, 0, 0.3999], ["Mo", "1a", 0, 0, 0], ["Co", "1d", 0.5, 0.5, 0.5], ["Co", "2h", 0.5, 0.5, 0.1006], ["Co", "2h", 0.5, 0.5, 0.299]], "relaxed_in": "r²SCAN", "starting_structure": "a calculated one from the Alexandria database"}, "values": {"anisotropy_constant_MJ_per_m3": 0.13, "anisotropy_energy_meV_per_magnetic_atom": 0.022, "easy_axis": "c", "direction_is_clear_of_the_k_point_error": true, "anisotropy_field_T": 0.61, "magnetic_hardness_parameter": 0.75, "bound_on_the_energy_product_kJ_per_m3": 58, "spin_magnetisation_T": 0.54, "orbital_moments_μB": {"spins along c": {"Ti1": -0.011, "Ti2": -0.012, "Mo": -0.019, "Co1": 0.043, "Co2": 0.06, "Co3": 0.043}, "spins along a": {"Ti1": -0.011, "Ti2": -0.012, "Mo": -0.009, "Co1": 0.043, "Co2": 0.057, "Co3": 0.043}}}, "ground_state": {"method": "r²SCAN", "program": "dft", "energy_above_hull_meV_per_atom": 32, "magnetic_order": "ferromagnetic"}, "notes_on_the_results": {"notes": ["Spin–orbit coupling is added to the collinear state by second variation. In r²SCAN the spin moments within atomic spheres are Ti1 −0.21, Ti2 −0.28, Mo 0.54, Co1 1.43, Co2 1.66, Co3 1.41 μB. The magnetic atoms are taken to be those of Co1, Co2 and Co3.", "The easy axis is c. Spins at right angles to it, along a, cost 0.0219 meV per magnetic atom more, so K = 0.131 MJ/m³, to within about 0.007 from the k-points and how they are summed.", "In meV per magnetic atom, the energy along a less that along c is made of +0.0269 from spin–orbit coupling in second variation with smearing, −0.0017 from removing the smearing and −0.0034 from the dipolar fields between the atoms (without a sample's shape). Half the change in each element's spin–orbit energy is Ti −0.0036, Mo +0.0552, Co −0.0235. That splits what two elements cause together equally between them, and would add up to the first part if second order were exact.", "Orbital moments are means over a site's atoms, projected on orthogonalised (Löwdin) atomic orbitals, in second variation, and positive where parallel to the atom's spin.", "The dipolar part is summed over the spin density of the run without spin–orbit coupling. It leaves out each atom's field on itself, taking an atom to be all the points that lie nearest to it.", "In its projected form, r²SCAN sees the spin density only along the direction that is being tested, so a tilt of the spins away from that direction has no exchange field.", "The finest k-mesh has 4,056 points. The directions' energies are summed on it by tetrahedra, which have no smearing but converge more slowly with the k-mesh. The density, the spin and orbital moments and the elements' shares have a Gaussian smearing of 0.1 eV. The PAW data and the cutoff, of 561 eV, are the defaults of the DFT code."]}, "run_times": {"this_property": ["r²SCAN single point (10 atoms, 507 k-points, spin-polarised): 32 s on 4 vCPUs (Intel Xeon).", "NumPy and SciPy, dipolar sum over the spin density: 4 s on 4 vCPUs (Intel Xeon).", "r²SCAN single point with force-theorem magnetic anisotropy, continued from the converged state (10 atoms, 507 k-points, 4,056-point k-mesh for the non-self-consistent bands, spin-polarised): 6.3 min on 4 vCPUs (Intel Xeon).", "Together these used 27 vCPU-minutes."]}}